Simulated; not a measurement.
{"formula": "C11H12O5", "space_group": "P-1", "property": "relaxed structure and formation energy", "method": {"name": "r²SCAN+rVV10", "program": "dft", "known_error": "On molecular and organic crystals with hydrogen in our tests, none with a Hubbard U, it put 14 formation energies 0.1 eV per atom below their measured enthalpies, and made volumes 5% too small, on average. Its competing phases and elements may have used any of our builds. Put on one zero, their energies agreed within 0.13 meV per atom in nine of ten, but about one magnetic run in fifty ended in another state."}, "notes": ["The hull is built from a list of measured and predicted phases of these elements, in the same method. Most of those were relaxed by a learned potential and then loosely by DFT, which in a few left the potential's cell as it was.", "The formation energy leaves out zero-point energy, which matters with so much hydrogen.", "The cohesive energy is relative to free atoms, and not to free molecules.", "An organic compound can lie far above the hull and still keep, since its bonds change only over high barriers.", "The groups are judged by their atoms' distances, and leave out bonds to metals.", "A label such as C1 counts that element's sites, in the structure's order.", "The formation energy is relative to graphite, H₂ molecules and O₂ molecules.", "Our list of phases has no other structure of this formula, so none was compared.", "In a crystal of molecules, the gap in r²SCAN+rVV10 was typically 35 to 45% narrower than by G₀W₀ in our tests."], "structure": {"cell": {"a": 6.064, "b": 7.391, "c": 10.748, "alpha": 90.51, "beta": 98.35, "gamma": 92.58}, "sites": [["C", "2i", 0.0131, 0.1063, 0.3617], ["C", "2i", 0.0544, 0.7134, 0.5903], ["C", "2i", 0.0624, 0.1748, 0.7659], ["C", "2i", 0.1418, 0.9873, 0.7498], ["C", "2i", 0.1613, 0.8726, 0.8716], ["C", "2i", 0.204, 0.6541, 0.1575], ["C", "2i", 0.3076, 0.6842, 0.6015], ["C", "2i", 0.3124, 0.7233, 0.8406], ["C", "2i", 0.3784, 0.9829, 0.7146], ["C", "2i", 0.4081, 0.7798, 0.7212], ["C", "2i", 0.4441, 0.287, 0.1049], ["H", "2i", 0.0011, 0.8208, 0.8937], ["H", "2i", 0.0293, 0.3048, 0.506], ["H", "2i", 0.0196, 0.389, 0.3527], ["H", "2i", 0.0833, 0.5586, 0.1039], ["H", "2i", 0.2384, 0.9594, 0.9502], ["H", "2i", 0.2348, 0.5865, 0.8342], ["H", "2i", 0.2564, 0.6015, 0.2509], ["H", "2i", 0.3352, 0.5393, 0.6057], ["H", "2i", 0.3476, 0.6786, 0.109], ["H", "2i", 0.3757, 0.7424, 0.5213], ["H", "2i", 0.3934, 0.0392, 0.6228], ["H", "2i", 0.4965, 0.0554, 0.7862], ["O", "2i", 0.1066, 0.8264, 0.1676], ["O", "2i", 0.1375, 0.3096, 0.7207], ["O", "2i", 0.181, 0.0364, 0.4098], ["O", "2i", 0.3335, 0.306, 0.0043], ["O", "2i", 0.3654, 0.2675, 0.2172]], "relaxed_in": "r²SCAN+rVV10", "before_relaxation": {"source": "a measured one from the Crystallography Open Database", "space_group": "P-1", "cell": {"a": 6.128, "b": 7.518, "c": 10.986, "alpha": 91.29, "beta": 98.59, "gamma": 91.92}, "sites": [["C", "2i", 0.0176, 0.1041, 0.361], ["C", "2i", 0.0471, 0.7164, 0.5921], ["C", "2i", 0.058, 0.174, 0.7652], ["C", "2i", 0.1355, 0.9887, 0.7488], ["C", "2i", 0.1546, 0.8763, 0.8677], ["C", "2i", 0.2029, 0.6536, 0.1554], ["C", "2i", 0.2986, 0.6854, 0.6035], ["C", "2i", 0.3054, 0.7279, 0.8374], ["C", "2i", 0.3703, 0.981, 0.7149], ["C", "2i", 0.3985, 0.7806, 0.7212], ["C", "2i", 0.4535, 0.2825, 0.1086], ["H", "2i", 0.0085, 0.8274, 0.8814], ["H", "2i", 0.0179, 0.2985, 0.4958], ["H", "2i", 0.0206, 0.3777, 0.3625], ["H", "2i", 0.0921, 0.5716, 0.1083], ["H", "2i", 0.2224, 0.9479, 0.9413], ["H", "2i", 0.2273, 0.6084, 0.8281], ["H", "2i", 0.2502, 0.6059, 0.237], ["H", "2i", 0.3274, 0.5567, 0.6072], ["H", "2i", 0.3306, 0.6668, 0.1118], ["H", "2i", 0.3598, 0.7351, 0.5325], ["H", "2i", 0.3776, 0.0252, 0.6313], ["H", "2i", 0.4806, 0.0477, 0.7756], ["O", "2i", 0.1083, 0.8249, 0.1687], ["O", "2i", 0.1328, 0.3054, 0.7227], ["O", "2i", 0.1821, 0.0331, 0.4094], ["O", "2i", 0.3427, 0.2989, 0.0104], ["O", "2i", 0.3765, 0.2668, 0.2194]]}}, "values": {"formation_energy_eV_per_atom": -0.363, "energy_above_hull_meV_per_atom": 231, "cohesive_energy_eV_per_atom": 4.9, "band_gap_eV": 3.99, "gap_is_direct": false, "least_direct_gap_eV": 4.0, "density_g_per_cm3": 1.56, "volume_Å3_per_atom": 8.5, "magnetic_order": "none", "covalent_groups_of_non_metals_per_formula_unit": {"C11H12O5": 1}, "dimensions_of_bonding": 0, "is_polar": false, "nearest_neighbours_Å": {"C–H": 1.09, "C–O": 1.2, "C–C": 1.5}, "neighbours": {"C1": "1 O at 1.21 Å and 2 C at 1.52 and 1.55 Å", "C2, C5, C7 and C9": "2 H at 1.09 to 1.10 Å (107 to 110° apart) and 2 C at 1.50 to 1.56 Å (C–C–C 99 to 117°)", "C3": "2 O at 1.21 and 1.33 Å (124° apart) and 1 C at 1.50 Å", "C4": "4 C at 1.50 to 1.56 Å", "C6": "3 H at 1.09 Å and 1 O at 1.44 Å", "C8": "1 H at 1.09 Å and 3 C (1 at 1.51, 1 at 1.53 and 1 at 1.54 Å)", "C10": "1 O at 1.49 Å and 3 C (1 at 1.50, 1 at 1.52 and 1 at 1.54 Å)", "C11": "2 O at 1.20 and 1.37 Å (126° apart) and 1 C at 1.51 Å", "H1, H2, H3, H4, H5, H6, H7, H8, H9, H10, H11 and H12": "1 C at 1.09 to 1.10 Å", "O1 and O5": "2 C at 1.33 to 1.49 Å (90 to 115° apart)", "O2, O3 and O4": "1 C at 1.20 to 1.21 Å"}, "lowest_mixture_of_other_formulas": [{"formula": "H2O", "space_group": "R-3", "share_of_atoms": 0.536, "formation_energy_eV_per_atom": -1.067, "structure_is_from": "the Materials Project"}, {"formula": "C", "share_of_atoms": 0.375}, {"formula": "CH4", "space_group": "I-43m", "share_of_atoms": 0.089, "formation_energy_eV_per_atom": -0.258, "structure_is_from": "the Materials Project"}], "energy_above_that_mixture_meV_per_atom": 231}, "measured": ["Measured at 110 K: a = 6.128 Å, b = 7.518 Å, c = 10.986 Å, α = 91.29°, β = 98.59° and γ = 91.92° (Nature Chemistry, 2013; COD 1552070). The relaxed volume is 4.8% smaller. In the measured cell, the relaxed fractional coordinates put every atom but H within 0.10 Å of its measured place, and every H within 0.19 Å. A measured place of H is often rough, above all where it was found with X-rays, which hardly see H and put it too near the atom that it is bonded to."], "notes_on_the_results": {"notes": ["DFT reaches this structure both by itself and after a learned potential has taken the relaxation's first steps. No distortion of lower symmetry was looked for, except any that an order of spins or orbitals brings, so the crystal may be unstable against one.", "The strongest bonds, judged by their lengths, form separate C₁₁H₁₂O₅ groups, and the shortest contact between those is H–O at 2.31 Å. Between atoms other than H it is C–O at 2.97 Å.", "No moments survive from a start with parallel spins.", "The band gap is indirect, from the zone-boundary point k = (0, 0, 0.5) to Γ. At their nearest, the two edges' k-points lie 0.30 Å⁻¹ apart. The least direct gap lies at Γ. Here k is in the reciprocal axes of the conventional cell."]}, "run_times": {"relaxation_and_ground_state": ["The learned potential PET-MAD, first guess at the structure, which DFT may not use (56 atoms): 34 s on 4 vCPUs (AMD EPYC).", "r²SCAN+rVV10 single point, 2 runs (56 atoms, 24 k-points, spin-polarised): 18 to 30 s each on 16 vCPUs (Intel Xeon).", "r²SCAN+rVV10 relaxation, 4 runs (56 atoms): from 13 s (18 k-points, 7 steps) to 26 s (24 k-points, 13 steps) on 16 vCPUs, summing to 87 s.", "r²SCAN+rVV10 single point with band energies, 2 runs (56 atoms, 24 k-points): 11 s (bands at 81 k-points) and 11 s (bands at 14 k-points) on 16 vCPUs.", "Together these used 44 vCPU-minutes."]}}